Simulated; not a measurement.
{"formula": "MgMn3Cl8", "space_group": "R-3m", "property": "refractive index and optical absorption", "method": {"name": "r²SCAN+U+rVV10 by independent particles, moved to HSE06's gap, without excitons, local fields, phonons or spin–orbit coupling", "program": "dft", "known_error": "We have no test on magnets, and in our tests on 54 other crystals with direct gaps over 1.2 eV, it missed the refractive index measured below the gap by 3% on average."}, "notes": ["In a magnet one shift for all transitions is crude, and those within an ion's own shell, which colour many such crystals, are missing. Local fields would lower the index and the absorption most for light polarised perpendicular to its layers. In our tests on four layered semiconductors, that index less the one within the layers was 0.2 to 0.6 too high, so a large birefringence may be half the real one, and a small one many times too small or of the wrong sign.", "The onsets share the error of HSE06's gap. We have no test on such salts of divalent manganese, and in our tests on ten ionic halides without moments, to which it gave 4 to 6 eV, HSE06 was 1.1 to 2.6 eV narrower than the measured band gap.", "The remaining notes are on the crystal's structure and ground state.", "In our tests on five chlorides and bromides, the gap in r²SCAN with a U was up to 1.5 eV too narrow.", "r²SCAN+U+rVV10 can choose the wrong magnetic order, or give one to a crystal that really has none."], "structure": {"cell": {"a": 7.35, "c": 17.452}, "sites": [["Mg", "3a", 0, 0, 0], ["Mn", "9e", 0.5, 0, 0], ["Cl", "6c", 0, 0, 0.2536], ["Cl", "18h", 0.1645, 0.8355, 0.0792]], "relaxed_in": "r²SCAN+U+rVV10 (U = 1.7 eV on Mn)", "starting_structure": "a calculated one from the Alexandria database"}, "values": {"refractive_index_at_long_wavelengths": 1.79, "electronic_permittivity": 3.2, "refractive_index_at_589_nm": 1.82, "refractive_index_at_589_nm_by_polarisation": {"across c": 1.83, "along c": 1.79}, "birefringence_at_long_wavelengths": 0.041, "birefringence_at_589_nm": 0.044, "abbe_number": 43, "onset_of_direct_absorption_at_1_per_μm_eV": 5.93, "onset_above_band_gap_eV": 1.09, "onset_of_direct_absorption_at_10_per_μm_eV": 6.65, "direct_absorption_at_589_nm_per_μm": 0, "efficiency_of_an_ideal_solar_cell_0.5_μm_thick_by_direct_absorption_percent": 0.0}, "ground_state": {"method": "r²SCAN+U+rVV10", "program": "dft", "energy_above_hull_meV_per_atom": 1, "magnetic_order": "antiferromagnetic"}, "notes_on_the_results": {"notes": ["Every transition is moved up by 0.77 eV, which makes the least direct gap 4.84 eV, as in HSE06. That is also its band gap.", "The transition across r²SCAN+U+rVV10's least direct gap is forbidden or nearly so: its Kane energy 2|p|²/m is under 0.01 eV. The first transition at that point whose mean Kane energy is 1 eV or more lies 1.91 eV higher.", "Direct absorption that is under 1 per μm, but can still matter in a thick piece, begins at the least direct gap of 4.84 eV.", "Some polarisation reaches 1 per μm at 5.61 eV, and at 5.96 eV all of them do, a spread of 0.35 eV. By axis, it is first reached at 5.96 eV across c and 5.61 eV along c. In between, the strongest absorption falls back to 0.89 per μm, at 5.70 eV.", "Up to 12 eV, the mean ε₂, smoothed by 0.1 eV, has a peak of 5.2 at 10.7 eV.", "The remaining notes are on the crystal's structure and ground state.", "The crystal's relaxation began in space group C2/m with 12 atoms in the primitive cell, and ended within 0.03 Å of the higher symmetry of space group R-3m."]}, "run_times": {"this_property": ["HSE06 single point with band energies (24 atoms, 15 k-points, bands at 5 k-points, spin-polarised): 48 s on 16 vCPUs (AMD EPYC).", "r²SCAN+U+rVV10 single point with independent-particle optics, 2 runs (24 atoms, 72 k-points, spin-polarised): 42 s (1 k-point for the optics, 82 empty bands) and 24 min (132 empty bands, k·p interpolation between the k-points) on 16 vCPUs (AMD EPYC).", "Together these used 6.8 vCPU-hours."]}}